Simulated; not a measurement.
{"formula": "Y2MnFe2", "space_group": "Pmmn", "property": "plasma frequency and Fermi velocity", "method": {"name": "r²SCAN", "program": "The DFT code and BoltzTraP2 26.3.1", "known_error": "In our tests on 28 metals, its plasma frequencies missed the measured ones by 13% in the median and were mostly too high, most of all in the magnets Fe and FeSn, at 1.7 and 2.6 times the measured."}, "notes": ["BoltzTraP2 interpolated the bands from 250 irreducible k-points. The sums over the Fermi surface are at 300 K, without spin–orbit coupling. The plasma frequency is Drude's, unscreened. All electrons are taken to have one mean free path λ, which isn't calculated. Correlations that make electrons heavier are left out.", "These are the figures of the magnetic order that is given, and can change much with that order.", "The remaining notes are on the crystal's structure and ground state.", "r²SCAN puts the magnetic metals Cr, Fe and Co too low in energy beside many of their compounds, so one that has been made can seem unstable, most of all where that element is among its competing phases.", "r²SCAN can give a metal moments that are too large, or that the real one lacks, and can choose the wrong order."], "structure": {"origin_choice": 2, "cell": {"a": 5.284, "b": 8.816, "c": 4.264}, "sites": [["Y", "4e", 0.25, 0.5527, 0.2304], ["Mn", "2a", 0.25, 0.25, 0.7772], ["Fe", "4f", 0.5057, 0.25, 0.2665]], "relaxed_in": "r²SCAN", "starting_structure": "a calculated one from the Alexandria database"}, "values": {"plasma_frequency_eV": 1.69, "rms_fermi_velocity_1e5_m_per_s": 1.75, "resistivity_times_mean_free_path_1e-16_ohm_m2": 35.7, "lowest_plasma_frequency_eV": 1.22, "highest_plasma_frequency_eV": 2.34, "resistivity_times_mean_free_path_along_best_axis_1e-16_ohm_m2": 22.6, "resistivity_times_mean_free_path_along_worst_axis_1e-16_ohm_m2": 56.0}, "ground_state": {"method": "r²SCAN", "program": "dft", "energy_above_hull_meV_per_atom": 126, "magnetic_order": "antiferromagnetic"}, "notes_on_the_results": {"notes": ["The plasma frequency is 2.34 eV along a, 1.27 along b and 1.22 along c, with a root mean square of 1.69. On their own k-mesh, these sums have 0.71 states per eV and atom at the Fermi level.", "The resistivity times λ is 22.6 × 10⁻¹⁶ Ω m² along a, 45.5 along b and 56.0 along c, with a harmonic mean of 35.7.", "The remaining notes are on the crystal's structure and ground state.", "The crystal's relaxation began in space group Immm with 5 atoms in the primitive cell, and didn't keep that symmetry."]}, "run_times": {"this_property": ["r²SCAN single point with band energies, 5 runs (20 atoms, 216 k-points, spin-polarised): from 50 s (bands at 48 k-points) to 2.7 min (bands at 320 k-points) on 16 vCPUs (AMD EPYC), summing to 7.8 min.", "BoltzTraP2, band interpolation and Boltzmann transport, 3 runs (20 atoms, 26 bands): from 4 s (48 irreducible k-points) to 6 s (250 irreducible k-points) on 4 vCPUs (AMD EPYC), summing to 14 s.", "Together these used 2.1 vCPU-hours."]}}